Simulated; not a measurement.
{"formula": "In2HfI2Cl4", "space_group": "C2/m", "property": "orbital make-up of the electronic states", "method": {"name": "r²SCAN+rVV10, with Löwdin's projections of the states", "program": "our DFT code", "known_error": "In our tests on 61 crystals, our DFT code and VASP agreed within 0.05 eV on a centre and 1 point on a share nine times in ten, but another choice of orbitals often changes a share by 10 to 60% of itself, and typically moves a centre by 0.1 eV, or by 0.3 for an early metal's d and 0.7 for a metal's p."}, "notes": ["Our DFT code projects the states on free atoms' orbitals, made orthogonal by Löwdin's method, and our own script averages over energy, so counts and shares are approximate.", "A shell's centre is the mean energy of the middle 80% of its filled states, over all its element's atoms, and its marks are the means around their 10% and 90% points. Its count includes its share of the bonds, so a formally empty shell has one too.", "Energies are from the valence-band top, and states are counted down to −17 eV. A shell may have gaps between its marks, so its centre is a mean and needn't be a level. Weight in a distant band can pull a mark far out, and the centre too.", "The shares of the highest filled and the lowest empty state are means over any states that are degenerate with them. Those within 0.3 eV can differ, since a flatter band nearby can outweigh that state.", "The rest of the states lies in shells that aren't named, such as most elements' outer s, or in no orbital, as between the atoms. Most metals' empty p shells aren't projected on, so their neighbours' counts and shares take in part of that weight.", "These states are calculated without spin–orbit coupling, which would split Hf 5d, I 5p and In 5p.", "The remaining notes are on the crystal's structure and ground state.", "The gap of a halide in r²SCAN+rVV10 is typically 25 to 35% too narrow, by our tests."], "caution": "The crystal's structure or ground state is in some doubt; see the notes after the results.", "values": {"filled_shells": {"In 5s": {"electrons_per_atom": 2.0, "centre_eV": -2.36, "lower_mark_eV": -4.9, "upper_mark_eV": -0.4}, "In 5p": {"electrons_per_atom": 0.8, "centre_eV": null, "lower_mark_eV": null, "upper_mark_eV": -1.3}, "Hf 5d": {"electrons_per_atom": 2.5, "centre_eV": null, "lower_mark_eV": null, "upper_mark_eV": -1.8}, "I 5p": {"electrons_per_atom": 5.2, "centre_eV": -1.61, "lower_mark_eV": -3.6, "upper_mark_eV": -0.6}, "Cl 3p": {"electrons_per_atom": 5.4, "centre_eV": -3.27, "lower_mark_eV": -4.7, "upper_mark_eV": -1.8}}, "shares_within_0.3_eV_of_the_valence_band_top_percent": {"I 5p": 45, "In 5s": 39, "Cl 3p": 12, "In 5p": 1, "Hf 5d": 1, "the rest": 1}, "shares_within_0.3_eV_of_the_conduction_band_bottom_percent": {"Hf 5d": 61, "In 5p": 25, "Cl 3p": 5, "I 5p": 5, "the rest": 4}, "shares_of_the_highest_filled_state_percent": {"I 5p": 43, "In 5s": 41, "Cl 3p": 15, "In 5p": 1, "the rest": 1}, "shares_of_the_lowest_empty_state_percent": {"Hf 5d": 55, "In 5p": 35, "Cl 3p": 3, "I 5p": 3, "the rest": 4}}, "structure": {"cell": {"a": 12.189, "b": 7.011, "c": 6.952, "beta": 94.58}, "sites": [["In", "4i", 0.3227, 0, 0.7684], ["Hf", "2a", 0, 0, 0], ["I", "4i", 0.1424, 0, 0.3462], ["Cl", "8j", 0.1122, 0.2463, 0.8629]], "relaxed_in": "r²SCAN+rVV10", "starting_structure": "a calculated one from the Alexandria database"}, "ground_state": {"method": "r²SCAN+rVV10", "program": "our DFT code", "energy_above_hull_meV_per_atom": 49, "magnetic_order": "none"}, "notes_on_the_results": {"notes": ["Part of In 5p lies far down, among the s bands, which pull its lower mark down to −14.8 eV, and can pull its centre too, which comes out at −4.93 eV, so neither is given as a value.", "Part of Hf 5d lies far down, among the s bands, which pull its lower mark down to −13.3 eV, and can pull its centre too, which comes out at −4.41 eV, so neither is given as a value.", "The remaining notes are on the crystal's structure and ground state.", "The crystal's relaxation moved far from the starting structure."]}, "run_times": {"this_property": ["Our DFT code, r²SCAN+rVV10 single point with density of states (9 atoms, 4×4×4 k-mesh, 648-point k-mesh for the density of states): 35 s on 16 vCPUs (Intel Xeon)."]}}